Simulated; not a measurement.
{"formula": "Ca2AgGe3", "space_group": "Fmmm", "property": "plasma frequency and Fermi velocity", "method": {"name": "r²SCAN", "program": "The DFT code and BoltzTraP2 26.3.1", "known_error": "In our tests on 28 metals, its plasma frequencies missed the measured ones by 13% in the median and were mostly too high, most of all in the magnets Fe and FeSn, at 1.7 and 2.6 times the measured."}, "notes": ["BoltzTraP2 interpolated the bands from 320 irreducible k-points. The sums over the Fermi surface are at 300 K, without spin–orbit coupling. The plasma frequency is Drude's, unscreened. All electrons are taken to have one mean free path λ, which isn't calculated. Correlations that make electrons heavier are left out."], "values": {"plasma_frequency_eV": 2.0, "rms_fermi_velocity_1e5_m_per_s": 4.59, "resistivity_times_mean_free_path_1e-16_ohm_m2": 58.8, "lowest_plasma_frequency_eV": 1.62, "highest_plasma_frequency_eV": 2.38, "resistivity_times_mean_free_path_along_best_axis_1e-16_ohm_m2": 42.5, "resistivity_times_mean_free_path_along_worst_axis_1e-16_ohm_m2": 101}, "structure": {"cell": {"a": 8.656, "b": 8.544, "c": 14.774}, "sites": [["Ca", "8f", 0.25, 0.25, 0.25], ["Ca", "8g", 0.2461, 0, 0], ["Ag", "8i", 0, 0, 0.3334], ["Ge", "8i", 0, 0, 0.1641], ["Ge", "16m", 0, 0.2475, 0.0819]], "relaxed_in": "r²SCAN", "starting_structure": "a calculated one from the Open Quantum Materials Database"}, "ground_state": {"method": "r²SCAN", "program": "dft", "energy_above_hull_meV_per_atom": 1, "magnetic_order": "none"}, "notes_on_the_results": {"notes": ["The plasma frequency is 2.38 eV along b, 1.94 along c and 1.62 along a, with a root mean square of 2.00. On their own k-mesh, these sums have 0.17 states per eV and atom at the Fermi level.", "The resistivity times λ is 42.5 × 10⁻¹⁶ Ω m² along b, 56.9 along c and 101 along a, with a harmonic mean of 58.8."]}, "run_times": {"this_property": ["r²SCAN single point with band energies, 5 runs (12 atoms, 192 k-points): from 6 s (bands at 54 k-points) to 35 s (bands at 152 k-points) on 16 vCPUs, summing to 95 s.", "BoltzTraP2, band interpolation and Boltzmann transport, 3 runs (12 atoms, 6 bands): from 3 s (54 irreducible k-points) to 3 s (320 irreducible k-points) on 4 vCPUs (Intel Xeon), summing to 9 s.", "Together these used 26 vCPU-minutes."]}}